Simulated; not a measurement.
{"formula": "EuTa2O6", "space_group": "Pnma", "property": "Mössbauer parameters", "of": {"nucleus": "151Eu"}, "method": {"name": "r²SCAN", "program": "dft", "known_error": "In our tests its isomer shifts missed 26 measured ones by 1.3 mm/s on average, of a range of 14."}, "notes": ["The parameters are for atoms at rest. Velocities are for the γ ray of 21.54 keV. The coupling is eQVzz, for the ground level's tabulated quadrupole moment Q of +903 mb (Stone, IAEA, INDC(NDS)-0833, 2021).", "The isomer shift is against EuF₃, from the density at the nucleus by a straight line that is fitted to the measured shifts of 26 sites. It spreads the shifts of Eu(II) about half as widely again as they are measured. For Eu(III) it has held only in oxides and a fluoride. Beside Cl and Br, r²SCAN left that ion partly divalent, and its shift 4 mm/s too low. We haven't compared this nucleus's calculated couplings with measured ones.", "Spin–orbit coupling is left out, which can move the gradients at and beside Eu and Ta. In our tests it moved some heavy elements' by next to nothing, and Bi's in Bi₂Se₃ by over half.", "The gradients are those of the magnetic state, whose order, uneven filling of the orbitals or slight distortion can give a site a gradient or an asymmetry that the structure's symmetry forbids.", "The remaining notes are on the crystal's structure and ground state.", "r²SCAN can make the volume of a compound of divalent Eu 5% too small.", "r²SCAN puts europium's filled 4f states too high, so the real gap may be much wider than r²SCAN's.", "The ground state's band edges weren't searched for again with spin–orbit coupling, so its gap with that may be too wide. The ground state's two gaps alone don't show whether spin–orbit coupling has inverted the bands.", "r²SCAN can choose the wrong magnetic order, or give one to a crystal that really has none."], "structure": {"cell": {"a": 11.095, "b": 7.63, "c": 5.518}, "sites": [["Eu", "4c", 0.0425, 0.25, 0.0431], ["Ta", "8d", 0.1417, 0.5038, 0.54], ["O", "4c", 0.1458, 0.25, 0.4612], ["O", "4c", 0.3732, 0.25, 0.1428], ["O", "8d", 0.0238, 0.5373, 0.2774], ["O", "8d", 0.2122, 0.0518, 0.8665]], "relaxed_in": "r²SCAN", "starting_structure": "a measured one from the Crystallography Open Database"}, "values": {"sites": {"Eu": {"isomer_shift_mm_per_s": -11.3, "quadrupole_coupling_mm_per_s": 17.18, "Vzz_1e21_V_per_m2": 13.7, "asymmetry": 0.01, "Vzz_axis": "at 68° to its shortest bond (to O)"}}}, "ground_state": {"method": "r²SCAN", "program": "dft", "energy_above_hull_meV_per_atom": 0, "magnetic_order": "antiferromagnetic"}, "notes_on_the_results": {"notes": ["No hyperfine field is given, since in our tests at Eu and Gd its contact part was 3 to 8 times the whole measured field."]}, "run_times": {"this_property": ["r²SCAN single point with electric field gradients (36 atoms, 96 k-points, spin-polarised): 2.5 min on 16 vCPUs (AMD EPYC)."]}}